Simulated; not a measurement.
{"formula": "TlPd2S3", "space_group": "R-3m", "property": "Bader charges", "method": {"name": "r²SCAN, with Bader's analysis of the density", "program": "our DFT code", "known_error": "In our tests on over 100 crystals, our DFT code's and VASP's mean charges of an element differed by 0.01 e in the median, and by about 0.3 e at most, in perchlorates, where our DFT code's match a calculation with all the electrons."}, "notes": ["Sites are numbered by element in the order of the structure's list, and are given only where an element's atoms differ by 0.05 e or more.", "A Bader charge is not an oxidation state: in a salt it's usually smaller, and in an alloy it also counts how the atoms share the space.", "Our own script averages the atoms' charges, and gives any maximum of the density on a bond between two like atoms of a non-metal or metalloid to those atoms.", "The values leave out spin–orbit coupling."], "caution": "The crystal's structure or ground state is in some doubt; see the notes after the results.", "structure": {"cell": {"a": 7.014, "c": 18.62}, "sites": [["Tl", "6c", 0, 0, 0.2045], ["Pd", "3a", 0, 0, 0], ["Pd", "9e", 0.5, 0, 0], ["S", "18h", 0.164, 0.836, 0.6009]], "relaxed_in": "r²SCAN", "starting_structure": "a calculated one from the Alexandria database"}, "values": {"mean_charges_e": {"Tl": 0.62, "Pd": 0.39, "S": -0.47}, "charges_of_unlike_sites_e": {"Pd1": 0.59, "Pd2": 0.33}, "mean_basin_volumes_Å3": {"Tl": 29.2, "Pd": 16.0, "S": 23.6}}, "ground_state": {"method": "r²SCAN", "program": "our DFT code", "energy_above_hull_meV_per_atom": 0, "magnetic_order": "none"}, "notes_on_the_results": {"notes": ["The remaining notes are on the crystal's structure and ground state.", "Without spin–orbit coupling, a narrow gap in r²SCAN of a compound of Sb, Te, Hg or Tl can be too wide as well as too narrow."]}, "run_times": {"this_property": ["Our DFT code, r²SCAN single point with Bader charges (12 atoms, 162 k-points): 28 s on 4 vCPUs (Intel Xeon)."]}}